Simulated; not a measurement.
{"formula": "PrAlO3", "space_group": "R-3c", "property": "relaxed structure and ground state", "method": {"name": "vdW-DF-cx", "program": "VASP 6.6.1", "in_general": "The crystal is relaxed with density functional theory in VASP, a plane-wave PAW code, using vdW-DF-cx, a nonlocal van der Waals functional, with spin. DFT starts from a learned potential's guess (PET-MAD or PET-OMat) where that lies near the starting structure, and from the starting structure too where the guess goes far. A few collinear magnetic orders are tried wherever a moment survives, and the relaxation keeps the starting symmetry unless such an order lowers it. All this is at 0 K, for perfectly ordered crystals, without zero-point energy, spin–orbit coupling or a Hubbard U. VASP gives the energies, forces and stresses, and our own optimiser moves the atoms and the cell, with the stress corrected for the finite cutoff.", "caveats": ["Holding 4f in the core can leave false steps in formation energy against La and Lu, which keep it in the valence. We haven't measured them in vdW-DF-cx. A frozen 4f shell overstates the lanthanides' contraction. In our r²SCAN tests against measured cells, insulators' volumes were typically 2% too large with Pr or Nd and 1 to 2% too small with Dy to Tm, against 0.5% too large with Y, La or Lu.", "Our PAW files hold the 4f electrons of Pr in the core, as those of a trivalent ion, so its 4f moments and levels are left out unless a method treats that shell by name."]}, "notes": ["Pr is calculated as trivalent, with its 4f electrons held in the core, so their moment and levels are left out.", "Holding 4f in the core can leave false steps in formation energy against La and Lu, which keep it in the valence. We haven't measured them in vdW-DF-cx. A frozen 4f shell overstates the lanthanides' contraction. In our r²SCAN tests against measured cells, insulators' volumes were typically 2% too large with Pr or Nd and 1 to 2% too small with Dy to Tm, against 0.5% too large with Y, La or Lu."], "values": {"volume_Å3_per_atom": 10.72, "density_g_per_cm3": 6.69, "formation_energy_eV_per_atom": -3.439, "band_gap_eV": 4.09, "least_direct_gap_eV": 4.11, "magnetic_order_without_4f_moments": "none"}, "structure": {"cell": {"a": 5.352, "c": 12.962}, "sites": [["Pr", "6a", 0, 0, 0.25], ["Al", "6b", 0, 0, 0], ["O", "18e", 0.4551, 0, 0.25]], "relaxed_in": "vdW-DF-cx", "starting_structure": "a calculated one from the Materials Project", "before_relaxation": {"space_group": "R-3c", "cell": {"a": 5.348, "c": 12.972}, "sites": [["Pr", "6a", 0, 0, 0.25], ["Al", "6b", 0, 0, 0], ["O", "18e", 0.4575, 0, 0.25]]}}, "notes_on_the_results": {"notes": ["Relaxed PrAlO₃: space group R-3c, 10 atoms in the primitive cell, 10.72 Å³ per atom, 6.69 g/cm³", "Neighbours: Pr has 12 O (3 at 2.44, 6 at 2.67 and 3 at 2.92 Å) [PrO₁₂ cuboctahedron]. Al has 6 O at 1.90 Å [AlO₆ octahedron]. O has 2 Al at 1.90 Å (165° apart) and 4 Pr (1 at 2.44, 2 at 2.67 and 1 at 2.92 Å). The shortest Pr–Al distance is 3.24 Å, Pr–Pr 3.77 Å and Al–Al 3.77 Å.", "Formation energy: −3.439 eV per atom, from double hcp Pr (space group P6_3/mmc), fcc Al (space group Fm-3m) and O₂ molecules.", "Magnetism: no moments survive from a start with parallel spins. Pr's 4f moment is left out, since its 4f electrons are held in the core.", "Band gap (vdW-DF-cx): 4.09 eV, indirect, from the zone-boundary point k = (0, 0.5, 1) to Γ. The least direct gap is 4.11 eV, at Γ. Here k is in the reciprocal axes of the conventional cell."]}, "run_times": {"this_calculation": ["VASP, vdW-DF-cx single point, 2 runs (10 atoms): 20 s (50 k-points, spin-polarised, light settings) and 39 s (6×6×6 k-mesh) on 16 vCPUs (Intel Xeon).", "The learned potential PET-OMat, finite-difference Hessian to precondition DFT's relaxation (10 atoms): 11 s on 4 vCPUs (AMD EPYC).", "VASP, vdW-DF-cx relaxation (10 atoms, 50 k-points, 3 steps): 51 s on 16 vCPUs (Intel Xeon).", "VASP, vdW-DF-cx single point with band energies (10 atoms, 108 k-points, bands at 81 k-points): 69 s on 16 vCPUs (AMD EPYC).", "Together these used 48 vCPU-minutes."]}}